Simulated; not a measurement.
{"formula": "UFe2Si2", "space_group": "I4/mmm", "property": "surface energy and work function", "of": {"face": "(1 0 3)", "termination": "Fe, with Si at 0.27 Å beneath it as cut"}, "method": {"name": "r²SCAN on a slab", "program": "dft", "known_error": "In our r²SCAN tests on four faces of Fe and Ni, work functions were 0.25 to 1.0 eV too low, and Fe's mean surface energy matched measurement; other magnets' are untested."}, "notes": ["The slab was started in the crystal's magnetic order, and no other was tried at the face.", "Its f electrons can settle in other orbitals than the crystal's, which isn't checked directly. In our tests that moved a metal's surface energy by about 0.1 J/m², and made an oxide's far too high.", "The surface stress is rough: in our test on one face of a metal, it went from 0.8 to 1.9 N/m with the mesh and the thickness.", "The moments are sizes, for each element's outermost atoms, however deep those lie. Each is within a sphere whose radius is about 0.4 of its atom's shortest bond, so a change in that bond at the face changes the value by that alone.", "The slab is bare and stoichiometric. A learned potential (PET-OMat) chose its cut and starting positions, from which r²SCAN relaxed it, with its middle held. A reconstruction may have been missed, and no other thickness was tried.", "The values leave out spin–orbit coupling.", "The remaining notes are on the crystal's structure and ground state.", "A partly filled 5f shell has several states in r²SCAN, and a calculation can end in one that is up to 0.1 eV per atom above the lowest, with another gap and another ranking of the magnetic orders. In our tests, r²SCAN's volumes for metals with moments on uranium ran from 4% too small to 7% too large.", "DFT can miss strong correlation in the 5f bands of uranium, so the real states at the Fermi level may be quite different.", "r²SCAN can give a metal moments that are too large, or that the real one lacks, and can choose the wrong order."], "caution": "The crystal's structure or ground state is in some doubt; see the notes after the results.", "structure": {"cell": {"a": 3.963, "c": 9.95}, "sites": [["U", "2a", 0, 0, 0], ["Fe", "4d", 0, 0.5, 0.25], ["Si", "4e", 0, 0, 0.3818]], "relaxed_in": "r²SCAN", "starting_structure": "a calculated one from the Materials Project", "slab": {"atoms": 25, "thickness_A": 12.7, "surface_cell": {"a": 3.96, "b": 8.0, "gamma": 104.3}}}, "values": {"surface_energy_J_per_m2": 1.6, "work_function_eV": 4.07, "tensile_surface_stress_averaged_over_directions_N_per_m": 0.3, "outer_atoms_move_out_from_slab_middle_A": {"Fe": -0.52}, "moment_within_spheres_of_topmost_atoms_μB": {"Fe": 2.47, "U": 2.28}, "their_moment_within_spheres_in_the_crystal_μB": {"Fe": 2.53, "U": 2.26}}, "ground_state": {"method": "r²SCAN", "program": "dft", "energy_above_hull_meV_per_atom": 0, "magnetic_order": "ferrimagnetic"}, "notes_on_the_results": {"notes": ["The cut breaks 19.5 U–Fe (3.18 Å), 13.0 U–Si (3.04 Å), 6.5 Fe–Fe (2.80 Å), 6.5 Fe–Si (2.38 Å) and 3.3 Si–Si (2.35 Å) bonds per nm², for the two new faces together.", "The remaining notes are on the crystal's structure and ground state.", "The ground state's moments on uranium are the spins alone, without the orbital moments that spin–orbit coupling brings. The real moments on uranium, and their order, may be quite different, and in many such metals they vanish."]}, "run_times": {"this_property": ["The learned potential PET-OMat, first guess at the structure, which DFT may not use (5 atoms): 8 s on 4 vCPUs (AMD EPYC).", "The learned potential PET-OMat, screening and relaxations of candidate slabs, 3 runs (at most 96 atoms): from 28 s (1 face) to 5.7 min (13 faces) on 16 vCPUs, summing to 6.6 min.", "r²SCAN relaxation in a fixed cell, 5 runs (spin-polarised, cell with vacuum): from 39 s (15 atoms, 100 k-points, 6 steps) to 3.5 min (25 atoms, 50 k-points, 11 steps) on 16 vCPUs (AMD EPYC), summing to 13 min.", "r²SCAN single point, 9 runs (spin-polarised): from 12 s (5 atoms, 14×14×14 k-mesh) to 3.9 min (30 atoms, 98 k-points, cell with vacuum) on 16 vCPUs (AMD EPYC), summing to 13 min.", "r²SCAN single point (5 atoms, 2,548 k-points, spin-polarised): 2.6 min on 4 vCPUs (AMD EPYC).", "Together these used 8.8 vCPU-hours.", "These runs were for 5 cuts of its faces together."]}}